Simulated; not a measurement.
{"formula": "Ca4Ni4Ga", "space_group": "C2/m", "property": "relaxed structure and formation energy", "method": {"name": "r²SCAN", "program": "dft", "known_error": "On alloys and other crystals with few anions or none in our tests, it missed measured formation enthalpies by 0.05 eV per atom and volumes by 1.5% on average. Its competing phases and elements may have used any of our builds. Put on one zero, their energies agreed within 0.13 meV per atom in nine of ten, but about one magnetic run in fifty ended in another state."}, "notes": ["A learned potential took the relaxation's first steps, and DFT finished it. No distortion of lower symmetry was looked for, except any that an order of spins or orbitals brings, so the crystal may be unstable against one.", "The hull is built from a list of measured and predicted phases of these elements, in the same method. Most of those were relaxed by a learned potential and then loosely by DFT, which in a few left the potential's cell as it was.", "In our tests the cohesive energies of 22 transition metals missed by 0.4 eV per atom on average, and a compound carries its elements' errors in proportion.", "The states at the Fermi level are averaged over about 0.1 eV.", "A label such as Ca1 counts that element's sites, in the structure's order.", "The formation energy is relative to fcc Ca, ferromagnetic fcc Ni and α-Ga.", "Our list of phases has no other structure of this formula, so none was compared."], "values": {"formation_energy_eV_per_atom": -0.22, "energy_above_hull_meV_per_atom": 16, "cohesive_energy_eV_per_atom": 3.53, "band_gap_eV": 0.0, "states_at_fermi_level_per_eV_per_atom": 0.51, "unenhanced_sommerfeld_coefficient_mJ_per_K2_per_mol_of_atoms": 1.2, "density_g_per_cm3": 4.24, "volume_Å3_per_atom": 20.21, "magnetic_order": "none", "dimensions_of_bonding": 3, "is_polar": false, "nearest_neighbours_Å": {"Ni–Ni": 2.3, "Ni–Ga": 2.43, "Ca–Ni": 2.84}, "neighbours": {"Ca1": "7 Ni (2 at 2.84, 4 at 3.06 and 1 at 3.30 Å), 1 Ga at 3.23 Å and 6 Ca at 3.53 to 3.65 Å", "Ca2": "6 Ni at 2.93 to 3.06 Å, 3 Ga (1 at 3.22 and 2 at 3.40 Å) and 5 Ca (2 at 3.49, 1 at 3.54 and 2 at 3.56 Å)", "Ni1": "2 Ni at 2.30 and 2.36 Å (126° apart) and 7 Ca at 2.84 to 3.30 Å", "Ni2": "2 Ni at 2.36 and 2.58 Å, 2 Ga at 2.43 Å and 6 Ca (1 at 2.99, 1 at 3.02 and 4 at 3.06 Å)", "Ga": "4 Ni at 2.43 Å and 8 Ca (2 at 3.22, 2 at 3.23 and 4 at 3.40 Å) [icosahedron]"}, "lowest_mixture_of_other_formulas": [{"formula": "Ca2Ni2Ga", "space_group": "C2/c", "share_of_atoms": 0.556, "formation_energy_eV_per_atom": -0.335, "structure_is_by_analogy": true}, {"formula": "CaNi", "space_group": "R-3m", "share_of_atoms": 0.444, "formation_energy_eV_per_atom": -0.114, "structure_is_from": "Alexandria"}], "energy_above_that_mixture_meV_per_atom": 16}, "structure": {"cell": {"a": 10.494, "b": 4.124, "c": 8.84, "beta": 108.06}, "sites": [["Ca", "4i", 0.11, 0, 0.3838], ["Ca", "4i", 0.2348, 0, 0.8361], ["Ni", "4i", 0.4224, 0, 0.3754], ["Ni", "4i", 0.4704, 0, 0.1311], ["Ga", "2a", 0, 0, 0]], "relaxed_in": "r²SCAN", "before_relaxation": {"source": "a calculated one, made by putting other elements into a structure from the Materials Project or the Crystallography Open Database and relaxing it with the learned potential PET-OMat", "space_group": "C2/m", "cell": {"a": 10.467, "b": 4.132, "c": 8.955, "beta": 107.94}, "sites": [["Ca", "4i", 0.1101, 0, 0.3857], ["Ca", "4i", 0.236, 0, 0.8358], ["Ni", "4i", 0.4184, 0, 0.3764], ["Ni", "4i", 0.4675, 0, 0.1312], ["Ga", "2a", 0, 0, 0]]}}, "notes_on_the_results": {"notes": ["No lower state came from starting with parallel or opposed spins."]}, "run_times": {"relaxation_and_ground_state": ["The learned potential PET-OMat, first guess at the structure, which DFT may not use (9 atoms): 7 s on 4 vCPUs (Intel Xeon).", "r²SCAN single point, 7 runs (9 atoms): from 7 s (240 k-points, light settings) to 50 s (200 k-points, spin-polarised, light settings) on 4 vCPUs, summing to 1.9 min.", "r²SCAN single point, 6 runs (spin-polarised, light settings): from 7 s (9 atoms, 200 k-points) to 24 s (18 atoms, 120 k-points) on 16 vCPUs, summing to 85 s.", "r²SCAN relaxation (9 atoms, 240 k-points, 5 steps): 19 s on 16 vCPUs (AMD EPYC).", "r²SCAN single point with band energies (9 atoms, 288 k-points, bands at 368 k-points): 43 s on 16 vCPUs (Intel Xeon).", "Together these used 47 vCPU-minutes."]}}